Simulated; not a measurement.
{"formula": "Fe2VSi", "space_group": "Fm-3m", "property": "surface energy and work function", "of": {"face": "(1 0 0)", "terminations": ["2 Fe, with VSi at 1.37 Å beneath it as cut", "VSi, with 2 Fe at 1.37 Å beneath it as cut"]}, "method": {"name": "r²SCAN on a slab", "program": "dft", "known_error": "In our r²SCAN tests on four faces of Fe and Ni, work functions were 0.25 to 1.0 eV too low, and Fe's mean surface energy matched measurement; other magnets' are untested."}, "notes": ["The slab was started in the crystal's magnetic order, and no other was tried at the face.", "The surface stress is rough: in our test on one face of a metal, it went from 0.8 to 1.9 N/m with the mesh and the thickness.", "The moments are sizes, for each element's outermost atoms, however deep those lie. Each is within a sphere whose radius is about 0.4 of its atom's shortest bond, so a change in that bond at the face changes the value by that alone.", "The cut breaks 24.7 Fe–Si (2.44 Å), 24.7 Fe–V (2.44 Å), 12.3 Fe–Fe (2.75 Å) and 12.3 V–Si (2.75 Å) bonds per nm², for the two new faces together.", "The slab's two sides differ, so its energy and stress are their means, and any pair of numbers is in the order of the terminations.", "The slab is bare and stoichiometric. A learned potential (PET-OMat) chose its cut and starting positions, from which r²SCAN relaxed it, with its middle held. A reconstruction may have been missed, and no other thickness was tried.", "The remaining notes are on the crystal's structure and ground state.", "r²SCAN can give a metal moments that are too large, or that the real one lacks, and can choose the wrong order."], "caution": "Some of these results are doubtful; see the notes after them.", "structure": {"cell": {"a": 5.629}, "sites": [["Fe", "8c", 0.25, 0.25, 0.25], ["V", "4a", 0, 0, 0], ["Si", "4b", 0.5, 0.5, 0.5]], "relaxed_in": "r²SCAN", "starting_structure": "a calculated one from the Materials Project", "slab": {"atoms": 16, "thickness_A": 11.0, "surface_cell": {"a": 4.03, "b": 4.03, "gamma": 90.0}}}, "values": {"mean_surface_energy_J_per_m2": 2.74, "work_function_eV": [4.3, 4.13], "mean_tensile_surface_stress_averaged_over_directions_N_per_m": 3.3, "outer_atoms_move_out_from_slab_middle_A": [{"Fe": 0.1}, {"Si": 0.01, "V": 0.11}], "moment_within_spheres_of_topmost_atoms_μB": [{"Fe": 2.91}, {"Fe": 2.1}], "their_moment_within_spheres_in_the_crystal_μB": [{"Fe": 1.45}, {"Fe": 1.45}]}, "ground_state": {"method": "r²SCAN", "program": "dft", "energy_above_hull_meV_per_atom": 0, "magnetic_order": "antiferromagnetic"}, "notes_on_the_results": {"notes": ["The final run leaves forces of up to 0.39 eV/Å, so the slab isn't fully relaxed.", "Another cut of this face gives 3.07 J/m².", "Another cut of this face gives 2.97 J/m².", "The remaining notes are on the crystal's structure and ground state.", "In its magnetic order, a distortion strains the crystal by up to 2.4%, which is averaged out in the structure that is given."]}, "run_times": {"this_property": ["The learned potential PET-OMat, first guess at the structure, which DFT may not use (8 atoms): 10 s on 4 vCPUs (AMD EPYC).", "The learned potential PET-OMat, screening and relaxations of candidate slabs, 3 runs (at most 96 atoms): from 47 s (1 face) to 76 s (7 faces) on 16 vCPUs, summing to 2.9 min.", "r²SCAN relaxation in a fixed cell, 6 runs (spin-polarised, cell with vacuum): from 17 s (16 atoms, 81 k-points, 5 steps) to 5.9 min (64 atoms, 27 k-points, 8 steps) on 16 vCPUs (AMD EPYC), summing to 13 min.", "r²SCAN single point, 11 runs (spin-polarised): from 21 s (8 atoms, 2,352 k-points) to 3.9 min (64 atoms, 56 k-points, cell with vacuum) on 16 vCPUs (AMD EPYC), summing to 16 min.", "Together these used 8.4 vCPU-hours.", "These runs were for 6 cuts of its faces together."]}}